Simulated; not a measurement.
{"formula": "HfPdIn", "space_group": "P-62m", "property": "relaxed structure and formation energy", "method": {"name": "r²SCAN", "program": "dft", "known_error": "On alloys and other crystals with few anions or none in our tests, it missed measured formation enthalpies by 0.05 eV per atom and volumes by 1.5% on average. Its competing phases and elements may have used any of our builds. Put on one zero, their energies agreed within 0.13 meV per atom in nine of ten, but about one magnetic run in fifty ended in another state."}, "notes": ["A learned potential took the relaxation's first steps, and DFT finished it. No distortion of lower symmetry was looked for, except any that an order of spins or orbitals brings, so the crystal may be unstable against one.", "The values with spin–orbit coupling rest on a further run, with no atom moved. All the others leave it out.", "The hull is built from a list of measured and predicted phases of these elements, in the same method. Most of those were relaxed by a learned potential and then loosely by DFT, which in a few left the potential's cell as it was.", "In our tests the cohesive energies of 22 transition metals missed by 0.4 eV per atom on average, and a compound carries its elements' errors in proportion.", "The states at the Fermi level are averaged over about 0.1 eV.", "A label such as Pd1 counts that element's sites, in the structure's order.", "The formation energy is relative to hcp Hf, fcc Pd (ferromagnetic in r²SCAN, unlike the real metal; the moments lower that metal by about 10 meV per Pd atom) and tetragonal In."], "structure": {"cell": {"a": 7.489, "c": 3.529}, "sites": [["Hf", "3f", 0.3971, 0, 0], ["Pd", "1a", 0, 0, 0], ["Pd", "2d", "1/3", "2/3", 0.5], ["In", "3g", 0.7299, 0, 0.5]], "relaxed_in": "r²SCAN", "before_relaxation": {"source": "a calculated one from the Alexandria database", "space_group": "P-62m", "cell": {"a": 7.639, "c": 3.438}, "sites": [["Hf", "3f", 0.3918, 0, 0], ["Pd", "1a", 0, 0, 0], ["Pd", "2d", "1/3", "2/3", 0.5], ["In", "3g", 0.7251, 0, 0.5]]}}, "values": {"formation_energy_eV_per_atom": -0.6, "energy_above_hull_meV_per_atom": 9, "cohesive_energy_eV_per_atom": 4.89, "band_gap_eV": 0.0, "states_at_fermi_level_per_eV_per_atom": 0.37, "unenhanced_sommerfeld_coefficient_mJ_per_K2_per_mol_of_atoms": 0.88, "density_g_per_cm3": 11.62, "volume_Å3_per_atom": 19.05, "magnetic_order": "none", "formation_energy_with_spin_orbit_eV_per_atom": -0.601, "band_gap_with_spin_orbit_eV": 0.0, "states_at_fermi_level_with_spin_orbit_per_eV_per_atom": 0.37, "dimensions_of_bonding": 3, "is_polar": false, "nearest_neighbours_Å": {"Pd–In": 2.68, "Hf–Pd": 2.9}, "neighbours": {"Hf": "5 Pd (4 at 2.90 and 1 at 2.97 Å), 6 In (2 at 3.05 and 4 at 3.17 Å) and 2 Hf at 3.53 Å", "Pd1": "6 In at 2.68 Å and 3 Hf at 2.97 Å", "Pd2": "3 In at 2.76 Å and 6 Hf at 2.90 Å", "In": "4 Pd (2 at 2.68 and 2 at 2.76 Å) and 6 Hf (2 at 3.05 and 4 at 3.17 Å)"}, "shortest_distances_of_other_pairs_Å": {"In–In": 3.5, "Pd–Pd": 3.53}, "lowest_mixture_of_other_formulas": [{"formula": "Hf2Pd2In", "space_group": "P4_2/mnm", "share_of_atoms": 0.737, "formation_energy_eV_per_atom": -0.685, "structure_is_from": "the Materials Project"}, {"formula": "Hf2In5", "space_group": "P4/mbm", "share_of_atoms": 0.135, "formation_energy_eV_per_atom": -0.251, "structure_is_from": "the Materials Project"}, {"formula": "Pd3In7", "space_group": "Im-3m", "share_of_atoms": 0.128, "formation_energy_eV_per_atom": -0.458, "structure_is_from": "the Materials Project"}], "energy_above_that_mixture_meV_per_atom": -2}, "notes_on_the_results": {"notes": ["The crystal lies 9 meV per atom above another structure of this formula, one built by analogy with a form of HfPdGa, in space group P-62c. That structure has a formation energy of −0.609 eV per atom and 19.0 Å³ per atom, and is listed with 18 atoms in its primitive cell. On its own mesh of k-points, that structure's gap is zero in r²SCAN.", "No lower state came from starting with parallel or opposed spins. The first, coarse run had moments, which died in the relaxation."]}, "run_times": {"relaxation_and_ground_state": ["The learned potential PET-MAD, first guess at the structure, which DFT may not use (9 atoms): 16 s on 4 vCPUs (AMD EPYC).", "r²SCAN single point, 9 runs: from 20 s (9 atoms, 250 k-points, light settings) to 77 s (18 atoms, 5×5×5 k-mesh, spin-polarised, light settings) on 4 vCPUs (Intel Xeon), summing to 6.4 min.", "r²SCAN single point, 3 runs (18 atoms, 180 k-points, spin-polarised, light settings): 28 to 83 s each on 16 vCPUs, summing to 2.5 min.", "r²SCAN relaxation, 2 runs (9 atoms, 275 k-points, spin-polarised): 16 s (7 steps) and 22 s (6 steps) on 16 vCPUs.", "r²SCAN single point with band energies (9 atoms, 297 k-points, bands at 140 k-points): 13 s on 16 vCPUs (Intel Xeon).", "r²SCAN single point with density of states (9 atoms, 128 k-points, 1,024-point k-mesh for the density of states): 35 s on 4 vCPUs (Intel Xeon).", "r²SCAN+SOC single point with density of states (9 atoms, 128 k-points, 1,024-point k-mesh for the density of states): 18 s on 16 vCPUs (AMD EPYC).", "Together these used 88 vCPU-minutes."]}}